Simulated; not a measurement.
{"formula": "Mg2Zn6Ga", "space_group": "P-3m1", "property": "plasma frequency and Fermi velocity", "method": {"name": "r²SCAN", "program": "The DFT code and BoltzTraP2 26.3.1", "known_error": "In our tests on 28 metals, its plasma frequencies missed the measured ones by 13% in the median and were mostly too high, most of all in the magnets Fe and FeSn, at 1.7 and 2.6 times the measured."}, "notes": ["BoltzTraP2 interpolated the bands from 1117 irreducible k-points. The sums over the Fermi surface are at 300 K, without spin–orbit coupling. The plasma frequency is Drude's, unscreened. All electrons are taken to have one mean free path λ, which isn't calculated. Correlations that make electrons heavier are left out."], "structure": {"cell": {"a": 5.22, "c": 6.231}, "sites": [["Mg", "2d", "1/3", "2/3", 0.1039], ["Zn", "6i", 0.1719, 0.8281, 0.6675], ["Ga", "1a", 0, 0, 0]], "relaxed_in": "r²SCAN", "starting_structure": "a calculated one from the Alexandria database"}, "values": {"plasma_frequency_eV": 5.83, "rms_fermi_velocity_1e5_m_per_s": 9.82, "resistivity_times_mean_free_path_1e-16_ohm_m2": 15.1, "lowest_plasma_frequency_eV": 5.43, "highest_plasma_frequency_eV": 6.56, "resistivity_times_mean_free_path_along_best_axis_1e-16_ohm_m2": 13.0, "resistivity_times_mean_free_path_along_worst_axis_1e-16_ohm_m2": 16.4}, "ground_state": {"method": "r²SCAN", "program": "dft", "energy_above_hull_meV_per_atom": 55, "magnetic_order": "none"}, "notes_on_the_results": {"notes": ["The plasma frequency is 5.43 eV in the ab plane and 6.56 along c, with a root mean square of 5.83. On their own k-mesh, these sums have 0.22 states per eV and atom at the Fermi level.", "The resistivity times λ is 16.4 × 10⁻¹⁶ Ω m² in the ab plane and 13.0 along c, with a harmonic mean of 15.1."]}, "run_times": {"this_property": ["r²SCAN single point with band energies (9 atoms, 448 k-points, bands at 62 k-points): 10 s on 4 vCPUs (AMD EPYC).", "r²SCAN single point with band energies, 6 runs (9 atoms, 448 k-points): from 7 s (bands at 181 k-points) to 16 s (bands at 1,117 k-points) on 16 vCPUs (AMD EPYC), summing to 66 s.", "BoltzTraP2, band interpolation and Boltzmann transport, 4 runs (9 atoms, 7 bands): from 10 s (394 irreducible k-points) to 17 s (1,117 irreducible k-points) on 4 vCPUs (AMD EPYC), summing to 50 s.", "Together these used 22 vCPU-minutes."]}}